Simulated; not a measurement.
{"formula": "Cd3BeS4", "space_group": "P-43m", "property": "orbital make-up of the electronic states", "method": {"name": "r²SCAN, with Löwdin's projections of the states", "program": "our DFT code", "known_error": "In our tests on 61 crystals, our DFT code and VASP agreed within 0.05 eV on a centre and 1 point on a share nine times in ten, but another choice of orbitals often changes a share by 10 to 60% of itself, and typically moves a centre by 0.1 eV, or by 0.3 for an early metal's d and 0.7 for a metal's p."}, "notes": ["Our DFT code projects the states on free atoms' orbitals, made orthogonal by Löwdin's method, and our own script averages over energy, so counts and shares are approximate.", "A shell's centre is the mean energy of the middle 80% of its filled states, over all its element's atoms, and its marks are the means around their 10% and 90% points. Its count includes its share of the bonds, so a formally empty shell has one too.", "In our tests against measurement (in arXiv:1505.05245 and arXiv:2007.11150), r²SCAN put the d states of Zn and Cd 1.6 to 3.2 eV too high.", "Energies are from the valence-band top, and states are counted down to −17 eV. A shell may have gaps between its marks, so its centre is a mean and needn't be a level. Weight in a distant band can pull a mark far out, and the centre too.", "The shares of the highest filled and the lowest empty state are means over any states that are degenerate with them. Those within 0.3 eV can differ, since a flatter band nearby can outweigh that state.", "The remaining notes are on the crystal's structure and ground state.", "The gap in r²SCAN is typically 20 to 30% too narrow, by our tests."], "caution": "Some of these results are doubtful; see the notes after them.", "structure": {"cell": {"a": 5.616}, "sites": [["Cd", "3c", 0, 0.5, 0.5], ["Be", "1a", 0, 0, 0], ["S", "4e", 0.2216, 0.2216, 0.2216]], "relaxed_in": "r²SCAN", "starting_structure": "a calculated one from the Alexandria database"}, "values": {"filled_shells": {"Cd 4d": {"electrons_per_atom": 10.0, "centre_eV": -7.52, "lower_mark_eV": -7.8, "upper_mark_eV": -7.0}, "S 3p": {"electrons_per_atom": 5.1, "centre_eV": -2.07, "lower_mark_eV": -4.7, "upper_mark_eV": -0.4}}, "shares_within_0.3_eV_of_the_valence_band_top_percent": {"S 3p": 91, "Cd 4d": 6, "the rest": 3}, "shares_within_0.3_eV_of_the_conduction_band_bottom_percent": {"S 3p": 10, "the rest": 89}, "shares_of_the_highest_filled_state_percent": {"S 3p": 91, "Cd 4d": 6, "the rest": 3}, "shares_of_the_lowest_empty_state_percent": {"S 3p": 4, "the rest": 96}}, "ground_state": {"method": "r²SCAN", "program": "our DFT code", "energy_above_hull_meV_per_atom": 51, "magnetic_order": "none"}, "notes_on_the_results": {"notes": ["The rest of the states lies in shells that aren't named, such as most elements' outer s, or in no orbital, as between the atoms. At the conduction-band bottom it is so large that the named shells are a poor description. Most metals' empty p shells aren't projected on, so their neighbours' counts and shares take in part of that weight."]}, "run_times": {"this_property": ["Our DFT code, r²SCAN single point with density of states (8 atoms, 5×5×5 k-mesh, 10×10×10 k-mesh for the density of states): 19 s on 4 vCPUs (AMD EPYC)."]}}